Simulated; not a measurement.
{"material": "amorphous SiO₂/largely crystalline HfO₂ with an oxide layer of Y, at 10.9×10¹⁴ cations/cm²", "family": "thinner and thicker dipole layers between amorphous silica and largely crystalline hafnia", "design": {"dopant": "Y", "codopant": null, "share": 50, "cations": 12}, "added_cations_1e14_per_cm2": {"Y": 10.88}, "method": "Learned potentials made this structure. NEP89 quenched the two films, and PET-MAD relaxed them, and then, with every mass set to 25 u, melted the middle of the stack at 5000 K, held it at 3200 K for 4.5 ps, cooled it to 1400 K in 9 ps and then to 100 K, and relaxed it. r²SCAN at 500 eV (PAW, Γ point, dipole correction) then relaxed it for up to 12 steps, towards 0.12 eV/Å. Atoms tagged 0 stayed where the potentials put them, and those tagged 2 moved as one body. The undoped stacks' and crystalline oxides' values were calculated beforehand in the DFT code, with the same PAW files. A threshold shift is the vacuum step of a blank, which is the same stack with a layer of HfO₂, less this stack's. The blank's layer has as many cations as this one. What HSE06 adds to the blank is taken from a blank with eight. No cell was tested for whether bonds still join the silica to the hafnia.", "check_against_measurements": "At this dose the method failed its check. With La, Al and Y, mean shifts from the blank were 0.37 V off, where predicting no shift gives 0.29, though the three came out in the measured order. From the stack with no layer, which wasn't the check's zero, they were 0.20 V off. The measured values were interpolated or scaled from other doses, and the other elements and quantities are unchecked at this one. Measured with Y alone, in other stacks: −0.14 V for 0.1 nm of its oxide, and −0.22 V for 0.7 nm (Zheng et al., IEEE Transactions on Electron Devices, 2022).", "limits": "There is no silicon channel, gate metal or fixed charge, and the layer was put at the interface by hand. The potentials have no explicit long-range electrostatics. PET-MAD's energies favour large dipoles more than r²SCAN's do, so it probably exaggerates differences between layers. The slab's free faces can set its gap. The melt's height is fixed by an assumed volume for each oxide, which the added thickness mostly repeats.", "note": "This is one small glass. Its step scatters from glass to glass by 0.6 to 1.2 V, depending on the layer, so only the mean of many is a prediction. A state's shares are as the DFT code divides it among the atoms, and another division would give other shares.", "zero_of_the_shifts": "The blank only adds HfO₂ to HfO₂, which should shift nothing, yet its vacuum step lies 0.41 ± 0.05 V from that of the stack with no layer, for an unknown cause. So the zero of these shifts is unsure by about that much, and those from the blank were mostly more negative than the measured ones.", "threshold_shift_of_all_cells_V": {"mean": -0.667, "standard_error": 0.079, "cells": 128, "mean_from_the_stack_with_no_layer": -0.257}, "r2SCAN": {"vacuum_step_hafnia_less_silica_eV": -2.05, "slab_gap_eV": 3.658, "highest_filled_state_shares": {"O": 0.95, "Si": 0.0, "Hf": 0.02, "Y": 0.03}, "lowest_empty_state_shares": {"O": 0.39, "Si": 0.0, "Hf": 0.61, "Y": 0.0}, "threshold_shift_V": 0.16, "largest_force_left_eV_per_angstrom": 0.09, "dopants": {"Y": {"effective_coordination_number": 5.21, "oxygen_bond_angstrom": 2.283, "share_of_its_oxygens_on_Si": 0.34, "share_of_its_oxygens_on_Hf": 0.51}}, "Si_O_Si_bridges": 42, "oxygens_on_one_Si": 12, "O_O_bonds": 0}, "structure_from_the_learned_potentials": {"cell_angstrom": [10.5, 10.5, 31.0], "elements": "O Si O O O O O O Si Si O O O Si O O O Si O O Si O O O Si Si O Si Si Si Si O O O O O O Si Si O Si O Si O O O O O Si Si O O O Si O O O Si O O Si O Si O O Si Si O O O O O Hf O O O Hf O O O O O O O O O Hf O Hf O O O O O O O Hf O O O O O Hf O Hf O O O Hf O Hf Hf Hf O O O Hf O Hf Hf O O O Hf Hf O Hf O Hf O O Hf O O O Hf O Hf Hf Hf O Hf O O O O O O Y O Y O Y Y Y O O Y Y O Y O O O Y O O Y Y O O Y O O", "tags": "110000110001111101010001101100011000100010010101110001001001010101101000212111222211222212122122111221111212222212121111211221222122111112122111111111111111111111111111111111", "positions_angstrom": [[1.035, 4.654, 11.958], [0.745, 1.172, 9.61], [7.84, 9.416, 5.958], [8.157, 5.403, 7.748], [1.144, 0.239, 6.205], [3.814, 4.537, 5.946], [5.613, 9.885, 13.612], [6.562, 0.876, 10.08], [5.002, 1.686, 6.481], [2.759, 5.348, 6.908], [5.724, 2.92, 5.735], [3.24, 9.531, 12.448], [4.202, 10.156, 9.964], [3.181, 0.069, 11.146], [6.27, 8.709, 10.478], [5.058, 7.496, 12.427], [7.448, 3.324, 9.256], [2.114, 4.162, 13.095], [1.737, 1.59, 8.327], [8.099, 0.242, 15.745], [8.158, 5.497, 6.12], [0.932, 2.723, 6.007], [3.029, 6.828, 6.327], [9.394, 4.919, 10.149], [8.951, 7.876, 11.744], [9.995, 9.21, 9.011], [9.585, 8.595, 10.427], [9.985, 5.156, 11.674], [6.322, 9.556, 6.524], [4.019, 7.942, 6.942], [8.679, 4.283, 8.798], [5.447, 6.017, 10.257], [2.407, 5.083, 14.426], [1.177, 5.092, 6.807], [6.14, 9.698, 8.142], [0.122, 8.522, 5.962], [8.586, 2.444, 14.527], [4.744, 5.787, 8.804], [5.435, 4.437, 6.189], [9.903, 0.354, 9.06], [6.061, 7.262, 11.162], [5.652, 0.36, 5.864], [0.051, 3.935, 6.585], [3.601, 1.476, 11.803], [9.838, 3.474, 7.98], [5.192, 3.067, 10.484], [8.956, 8.503, 7.998], [1.686, 0.148, 10.549], [9.325, 1.306, 15.422], [6.176, 2.327, 9.422], [4.578, 7.365, 8.379], [5.369, 8.294, 6.111], [9.338, 4.465, 5.631], [4.512, 8.768, 13.299], [8.583, 6.984, 5.72], [2.973, 9.179, 6.852], [9.147, 4.308, 12.791], [1.333, 9.26, 6.809], [5.412, 1.902, 8.026], [0.184, 2.225, 10.663], [9.041, 8.372, 6.376], [3.754, 8.327, 14.665], [1.845, 1.586, 6.708], [7.591, 6.922, 11.557], [5.596, 4.886, 7.752], [4.557, 2.784, 11.97], [5.793, 9.995, 9.667], [3.397, 1.702, 6.298], [8.77, 8.92, 12.913], [3.217, 5.222, 8.491], [0.969, 8.95, 8.366], [6.674, 5.241, 5.491], [6.443, 7.721, 25.083], [1.146, 1.887, 21.334], [10.4, 5.983, 25.456], [4.16, 7.593, 19.472], [6.035, 0.851, 21.38], [9.172, 2.786, 21.759], [2.341, 9.479, 25.504], [5.146, 9.47, 25.453], [2.66, 4.224, 23.68], [10.44, 4.234, 23.493], [3.726, 9.476, 21.848], [9.689, 7.659, 19.861], [2.342, 5.973, 25.498], [7.916, 0.724, 23.692], [6.442, 0.722, 25.08], [7.588, 9.475, 25.509], [0.904, 3.987, 21.259], [10.447, 0.726, 23.496], [6.364, 9.183, 21.472], [10.392, 2.486, 25.447], [2.666, 0.724, 23.688], [1.57, 2.727, 13.645], [5.197, 7.716, 23.495], [7.918, 7.729, 23.699], [2.773, 0.647, 20.924], [3.976, 5.981, 21.889], [7.286, 8.313, 18.981], [5.189, 4.22, 23.487], [2.336, 2.478, 25.498], [4.806, 0.742, 19.895], [4.54, 4.101, 21.24], [9.928, 0.819, 19.153], [4.076, 0.808, 17.674], [10.448, 7.74, 23.504], [3.776, 5.81, 16.972], [7.912, 4.23, 23.686], [3.78, 5.973, 23.97], [7.583, 2.475, 25.498], [9.03, 5.979, 23.983], [1.192, 4.227, 25.076], [4.857, 7.765, 21.352], [5.195, 0.717, 23.492], [1.325, 6.126, 21.056], [5.145, 5.966, 25.448], [7.87, 7.923, 20.879], [1.012, 8.584, 14.991], [0.391, 7.802, 21.41], [6.316, 4.047, 17.971], [5.141, 2.474, 25.445], [4.559, 2.831, 17.646], [6.572, 6.425, 21.195], [1.198, 7.729, 25.086], [1.193, 0.728, 25.081], [5.102, 4.715, 19.475], [3.782, 9.474, 23.975], [7.588, 5.972, 25.507], [9.026, 2.479, 23.973], [6.375, 3.015, 21.391], [10.398, 9.487, 25.467], [3.776, 2.474, 23.969], [3.9, 2.211, 21.886], [7.501, 2.291, 17.958], [1.133, 9.62, 20.799], [9.399, 3.024, 18.202], [8.767, 6.788, 15.515], [6.438, 4.223, 25.075], [9.829, 0.756, 21.106], [9.034, 9.479, 23.987], [2.667, 7.726, 23.691], [7.874, 4.388, 21.267], [2.462, 0.676, 19.008], [9.062, 6.026, 21.872], [9.237, 4.508, 16.91], [5.635, 10.036, 17.396], [3.572, 4.02, 12.37], [8.0, 4.388, 19.347], [2.286, 6.965, 15.671], [9.21, 9.316, 21.874], [2.776, 5.892, 19.013], [2.587, 10.067, 16.817], [2.22, 10.359, 14.744], [0.947, 9.511, 18.252], [9.384, 8.81, 14.969], [4.079, 1.407, 15.543], [6.23, 3.974, 15.821], [5.485, 7.707, 17.757], [6.148, 1.118, 14.678], [10.047, 6.714, 12.079], [7.868, 10.466, 18.149], [6.81, 6.026, 17.53], [1.43, 7.249, 17.836], [10.089, 1.807, 16.736], [8.951, 6.752, 17.734], [2.696, 4.026, 20.414], [10.416, 0.578, 14.43], [4.098, 3.757, 15.667], [10.177, 2.289, 12.731], [9.464, 9.017, 17.332], [7.796, 0.688, 20.522], [8.215, 4.71, 14.976], [5.596, 2.585, 13.18], [0.124, 3.957, 19.517]]}, "structure_after_r2SCAN": {"cell_angstrom": [10.5, 10.5, 31.0], "elements": "O Si O O O O O O Si Si O O O Si O O O Si O O Si O O O Si Si O Si Si Si Si O O O O O O Si Si O Si O Si O O O O O Si Si O O O Si O O O Si O O Si O Si O O Si Si O O O O O Hf O O O Hf O O O O O O O O O Hf O Hf O O O O O O O Hf O O O O O Hf O Hf O O O Hf O Hf Hf Hf O O O Hf O Hf Hf O O O Hf Hf O Hf O Hf O O Hf O O O Hf O Hf Hf Hf O Hf O O O O O O Y O Y O Y Y Y O O Y Y O Y O O O Y O O Y Y O O Y O O", "tags": "110000110001111101010001101100011000100010010101110001001001010101101000212111222211222212122122111221111212222212121111211221222122111112122111111111111111111111111111111111", "positions_angstrom": [[1.093, 4.766, 11.679], [0.758, 1.165, 9.573], [7.84, 9.416, 5.958], [8.157, 5.403, 7.748], [1.144, 0.239, 6.205], [3.814, 4.537, 5.946], [5.598, 9.871, 13.537], [6.535, 0.885, 10.093], [5.002, 1.686, 6.481], [2.759, 5.348, 6.908], [5.724, 2.92, 5.735], [3.233, 9.442, 12.438], [4.19, 10.096, 9.943], [3.164, -0.017, 11.123], [6.288, 8.694, 10.46], [5.098, 7.449, 12.4], [7.448, 3.324, 9.256], [1.95, 4.085, 12.872], [1.737, 1.59, 8.327], [8.038, 0.156, 15.422], [8.158, 5.497, 6.12], [0.932, 2.723, 6.007], [3.029, 6.828, 6.327], [9.394, 5.013, 10.065], [8.879, 7.836, 11.633], [9.995, 9.21, 9.011], [9.648, 8.525, 10.39], [10.018, 5.206, 11.559], [6.322, 9.556, 6.524], [4.019, 7.942, 6.942], [8.679, 4.283, 8.798], [5.41, 5.987, 10.259], [2.115, 4.998, 14.214], [1.177, 5.092, 6.807], [6.14, 9.698, 8.142], [0.122, 8.522, 5.962], [8.347, 2.363, 14.208], [4.744, 5.787, 8.804], [5.435, 4.437, 6.189], [9.903, 0.354, 9.06], [6.059, 7.237, 11.111], [5.652, 0.36, 5.864], [0.051, 3.935, 6.585], [3.558, 1.4, 11.768], [9.838, 3.474, 7.98], [5.088, 3.067, 10.386], [8.956, 8.503, 7.998], [1.651, 0.127, 10.56], [9.185, 1.261, 15.057], [6.159, 2.333, 9.405], [4.578, 7.365, 8.379], [5.369, 8.294, 6.111], [9.338, 4.465, 5.631], [4.552, 8.707, 13.3], [8.583, 6.984, 5.72], [2.973, 9.179, 6.852], [9.188, 4.28, 12.604], [1.333, 9.26, 6.809], [5.412, 1.902, 8.026], [0.194, 2.307, 10.503], [9.041, 8.372, 6.376], [3.981, 8.08, 14.688], [1.845, 1.586, 6.708], [7.586, 6.815, 11.417], [5.596, 4.886, 7.752], [4.527, 2.702, 11.878], [5.793, 9.987, 9.666], [3.397, 1.702, 6.298], [8.512, 8.962, 12.667], [3.217, 5.222, 8.491], [0.969, 8.95, 8.366], [6.674, 5.241, 5.491], [6.174, 7.61, 24.476], [0.872, 1.802, 20.792], [10.131, 5.872, 24.85], [4.004, 7.553, 18.834], [5.753, 0.737, 20.802], [8.874, 2.661, 21.188], [2.072, 9.368, 24.897], [4.877, 9.36, 24.846], [2.391, 4.113, 23.073], [10.172, 4.124, 22.886], [3.48, 9.361, 21.254], [9.441, 7.511, 19.306], [2.073, 5.862, 24.891], [7.647, 0.614, 23.085], [6.173, 0.611, 24.473], [7.319, 9.364, 24.902], [0.669, 3.908, 20.717], [10.178, 0.615, 22.889], [6.124, 9.075, 20.884], [10.123, 2.375, 24.84], [2.397, 0.613, 23.082], [1.338, 2.65, 13.308], [4.928, 7.605, 22.888], [7.65, 7.618, 23.092], [2.481, 0.559, 20.368], [3.717, 5.902, 21.267], [7.033, 8.188, 18.388], [4.92, 4.11, 22.88], [2.067, 2.367, 24.892], [4.545, 0.595, 19.312], [4.282, 4.001, 20.66], [9.671, 0.74, 18.609], [3.838, 0.787, 17.19], [10.18, 7.629, 22.897], [3.633, 5.756, 16.51], [7.644, 4.119, 23.08], [3.511, 5.862, 23.363], [7.314, 2.364, 24.891], [8.762, 5.868, 23.376], [0.923, 4.116, 24.469], [4.615, 7.68, 20.726], [4.926, 0.606, 22.885], [1.081, 6.022, 20.546], [4.876, 5.856, 24.842], [7.614, 7.805, 20.28], [0.98, 8.634, 14.483], [0.147, 7.696, 20.824], [6.09, 3.985, 17.444], [4.872, 2.363, 24.838], [4.362, 2.787, 17.184], [6.347, 6.295, 20.637], [0.929, 7.618, 24.48], [0.924, 0.617, 24.474], [4.876, 4.683, 18.946], [3.513, 9.363, 23.368], [7.319, 5.861, 24.9], [8.757, 2.368, 23.366], [6.103, 2.898, 20.783], [10.129, 9.376, 24.86], [3.508, 2.364, 23.362], [3.642, 2.096, 21.292], [7.303, 2.214, 17.363], [0.909, 9.507, 20.198], [9.178, 2.954, 17.684], [8.621, 6.747, 15.049], [6.169, 4.112, 24.468], [9.537, 0.688, 20.548], [8.766, 9.368, 23.38], [2.398, 7.616, 23.084], [7.586, 4.31, 20.693], [2.172, 0.722, 18.482], [8.816, 5.903, 21.292], [9.032, 4.455, 16.423], [5.475, 10.154, 16.77], [3.534, 3.885, 12.451], [7.746, 4.324, 18.786], [2.099, 6.976, 15.277], [8.955, 9.213, 21.268], [2.635, 5.828, 18.505], [2.403, 10.031, 16.34], [2.002, 10.578, 14.32], [0.758, 9.459, 17.757], [9.33, 8.752, 14.615], [3.773, 1.438, 15.095], [6.011, 3.857, 15.355], [5.183, 7.605, 16.946], [6.064, 1.138, 14.611], [9.992, 6.73, 12.098], [7.63, 10.337, 17.683], [6.565, 5.95, 16.903], [1.301, 7.216, 17.363], [10.073, 1.824, 16.26], [8.69, 6.664, 17.243], [2.448, 3.926, 19.839], [10.235, 0.549, 14.014], [3.867, 3.73, 15.19], [9.91, 2.191, 12.434], [9.314, 8.897, 16.891], [7.515, 0.596, 19.951], [7.981, 4.695, 14.545], [5.667, 2.499, 12.956], [-0.166, 3.898, 19.019]]}, "run_times": ["melt and quench of 2 cells with the learned potential PET-MAD, 64 runs (174 atoms): 2,222 to 5,512 s each on 4 vCPUs (AMD EPYC, Intel Xeon).", "r²SCAN relaxation, 128 runs (174 atoms): 111 to 937 s each on 16 vCPUs (AMD EPYC, Intel Xeon).", "HSE06 single point, 4 runs (174 atoms): 446 to 554 s each on 16 vCPUs (AMD EPYC)."]}